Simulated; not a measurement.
{"material": "amorphous SiO₂/largely crystalline HfO₂ with an oxide layer of 50% Rb and 50% Ta", "family": "dipole layers between amorphous silica and largely crystalline hafnia", "design": {"dopant": "Rb", "codopant": "Ta", "share": 50}, "added_cations_1e14_per_cm2": {"Rb": 3.63, "Ta": 3.63}, "method": "Learned potentials made this structure. NEP89 quenched the two films, and PET-MAD relaxed them, and then, with every mass set to 25 u, melted the middle of the stack at 5000 K, held it at 3200 K for 4.5 ps, cooled it to 1400 K in 9 ps and then to 100 K, and relaxed it. r²SCAN at 500 eV (PAW, Γ point, dipole correction) then relaxed it for up to 12 steps, towards 0.12 eV/Å. Atoms tagged 0 stayed where the potentials put them, and those tagged 2 moved as one body. The undoped stacks' and crystalline oxides' values were calculated beforehand in the DFT code, with the same PAW files. A threshold shift is the vacuum step of a blank, which is the same stack with a layer of HfO₂, less this stack's.", "check_against_measurements": "This method missed its check: for six elements, differences between mean shifts were 0.32 V off, where 0.25 was allowed and predicting no change gives 0.44. That supports a large change's direction, and not its size. The other quantities are unchecked. No measured shift was compared for Rb.", "limits": "There is no silicon channel, gate metal or fixed charge, and the layer was put at the interface by hand. The potentials have no explicit long-range electrostatics. PET-MAD's energies favour large dipoles more than r²SCAN's do, so it probably exaggerates differences between layers. The slab's free faces can set its gap. The melt's height is fixed by an assumed volume for each oxide, which the added thickness mostly repeats.", "note": "This is one small glass. Its step scatters from glass to glass by 0.6 to 1.2 V, depending on the layer, so only the mean of many is a prediction. A state's shares are as the DFT code divides it among the atoms, and another division would give other shares.", "zero_of_the_shifts": "The blank only adds HfO₂ to HfO₂, which should shift nothing, yet its vacuum step lies 0.26 ± 0.05 V from that of the stack with no layer, for an unknown cause. So the zero of these shifts is unsure by about that much, and those from the blank were mostly more negative than the measured ones.", "threshold_shift_of_all_cells_V": {"mean": -1.18, "standard_error": 0.084, "cells": 128, "mean_from_the_stack_with_no_layer": -0.916}, "r2SCAN": {"vacuum_step_hafnia_less_silica_eV": -0.693, "slab_gap_eV": 3.882, "highest_filled_state_shares": {"Si": 0.05, "O": 0.93, "Hf": 0.0, "Rb": 0.02, "Ta": 0.0}, "lowest_empty_state_shares": {"Si": 0.04, "O": 0.34, "Hf": 0.01, "Rb": 0.0, "Ta": 0.61}, "threshold_shift_V": -0.548, "largest_force_left_eV_per_angstrom": 0.107, "dopants": {"Rb": {"effective_coordination_number": 5.67, "oxygen_bond_angstrom": 2.991, "share_of_its_oxygens_on_Si": 0.7, "share_of_its_oxygens_on_Hf": 0.2}, "Ta": {"effective_coordination_number": 4.82, "oxygen_bond_angstrom": 1.921, "share_of_its_oxygens_on_Si": 0.37, "share_of_its_oxygens_on_Hf": 0.53}}, "Si_O_Si_bridges": 43, "oxygens_on_one_Si": 10, "O_O_bonds": 0}, "structure_from_the_learned_potentials": {"cell_angstrom": [10.5, 10.5, 30.0], "elements": "Si Si O O O O Si Si O Si Si Si O O Si O O O O O Si Si Si O Si Si O O Si Si O Si O O O O O Si Si O O O O O O O O O O O Si O Si O O O Si O O O Si O O O O O O O O Si Si O O O O O Hf Hf Hf O O O Hf O O O O O Hf O Hf O Hf O O O O Hf O O Hf O Hf Hf Hf O O Hf Hf O Hf O O O O O Hf O O O O O Hf Hf Hf O Hf O Hf O O O O O O Hf O O O O O Hf O Hf O Rb O O O Ta Ta Rb O O O Ta O O O O Rb O Rb Ta", "tags": "11101110100010000010101010011111000100001110011001001010010111100110010111211111121212222121212112221222111211222212111221212112221111222222112111111111111111111111", "positions_angstrom": [[0.203, 0.336, 11.221], [8.153, 1.034, 9.389], [1.872, 5.706, 9.757], [2.651, 1.291, 7.403], [5.119, 2.273, 15.087], [7.703, 7.96, 13.003], [4.495, 10.325, 12.219], [8.625, 1.405, 6.294], [9.028, 5.729, 13.144], [2.862, 2.906, 7.334], [1.826, 6.92, 8.686], [10.411, 3.842, 6.244], [4.27, 5.128, 10.57], [6.499, 3.457, 7.567], [7.624, 4.631, 7.611], [4.256, 3.054, 6.412], [7.015, 5.874, 6.787], [8.949, 10.359, 5.871], [5.589, 6.693, 12.083], [7.37, 8.236, 5.745], [8.168, 6.767, 13.997], [3.783, 0.12, 7.441], [2.884, 4.483, 10.085], [3.461, 9.398, 6.41], [6.561, 7.975, 11.853], [7.291, 8.768, 8.952], [8.755, 1.414, 7.937], [8.608, 3.113, 13.775], [6.155, 6.116, 16.148], [7.819, 3.903, 10.426], [0.014, 9.143, 17.009], [5.306, 5.109, 11.807], [2.096, 7.242, 5.54], [6.136, 8.044, 8.062], [7.091, 1.838, 5.808], [2.423, 2.499, 13.609], [9.135, 4.276, 7.157], [0.604, 6.722, 6.028], [6.324, 7.329, 6.598], [3.176, 3.6, 8.792], [1.409, 0.272, 10.085], [0.13, 9.687, 12.277], [7.484, 2.37, 10.008], [7.843, 4.937, 9.175], [9.776, 2.42, 5.662], [5.804, 9.383, 12.112], [1.743, 8.272, 9.589], [1.421, 3.504, 6.827], [3.222, 7.095, 7.863], [0.488, 4.162, 13.087], [3.409, 7.758, 6.385], [8.639, 8.682, 7.992], [9.337, 4.14, 12.862], [4.869, 7.239, 5.876], [3.332, 9.55, 11.387], [10.0, 7.893, 5.763], [8.78, 8.806, 6.344], [7.283, 8.017, 10.392], [7.026, 10.352, 9.199], [6.692, 4.42, 11.438], [1.372, 2.989, 12.442], [9.21, 3.972, 11.227], [0.459, 1.764, 12.004], [5.224, 0.85, 7.216], [3.758, 9.966, 8.902], [7.407, 6.163, 17.212], [2.267, 3.552, 11.229], [0.204, 5.249, 5.407], [0.657, 6.54, 7.645], [2.554, 9.65, 9.963], [5.748, 2.313, 6.695], [9.298, 0.523, 10.39], [1.111, 7.738, 19.066], [6.282, 2.558, 20.907], [7.97, 2.513, 24.588], [7.716, 9.288, 17.184], [10.165, 4.244, 20.451], [4.842, 4.322, 20.486], [4.91, 7.786, 20.404], [2.816, 9.354, 17.021], [2.304, 6.231, 17.087], [2.72, 6.018, 24.581], [10.189, 7.732, 20.478], [10.411, 2.516, 24.53], [3.726, 2.461, 20.611], [7.972, 6.012, 24.582], [2.713, 9.517, 24.585], [10.365, 7.768, 22.574], [9.116, 7.765, 24.16], [5.185, 4.855, 16.314], [6.529, 9.513, 23.06], [1.279, 0.798, 18.953], [9.117, 0.762, 24.162], [1.0, 4.209, 18.882], [7.642, 4.26, 22.771], [4.689, 4.107, 12.939], [3.654, 7.649, 18.822], [3.863, 0.764, 24.16], [5.115, 0.763, 22.576], [7.644, 0.76, 22.774], [2.341, 2.638, 19.134], [5.116, 7.762, 22.573], [3.863, 7.766, 24.157], [3.866, 4.265, 24.162], [10.24, 0.766, 20.402], [6.198, 9.561, 20.941], [3.554, 4.35, 18.89], [1.28, 6.018, 23.054], [7.457, 9.708, 19.181], [6.273, 5.97, 20.888], [6.53, 6.012, 23.059], [7.643, 7.764, 22.772], [5.115, 4.263, 22.577], [10.367, 0.764, 22.575], [0.985, 9.519, 20.897], [10.412, 6.017, 24.528], [5.231, 3.008, 16.955], [1.047, 2.523, 20.898], [3.73, 1.976, 17.829], [2.393, 7.768, 22.766], [2.395, 0.767, 22.769], [3.729, 9.741, 20.203], [6.529, 2.51, 23.06], [7.58, 2.509, 19.229], [1.277, 9.517, 23.055], [6.219, 4.373, 18.986], [4.928, 0.818, 20.537], [10.407, 9.517, 24.53], [1.28, 2.516, 23.057], [2.718, 2.517, 24.586], [8.776, 0.839, 18.921], [0.99, 5.958, 20.884], [4.908, 1.394, 11.809], [4.02, 0.247, 13.703], [5.154, 9.513, 24.528], [9.117, 4.261, 24.158], [5.16, 2.513, 24.534], [5.162, 6.017, 24.534], [7.965, 9.513, 24.593], [2.394, 4.266, 22.771], [6.194, 0.788, 19.011], [2.34, 6.002, 19.143], [10.366, 4.262, 22.572], [2.191, 9.412, 18.914], [9.071, 2.52, 20.701], [8.101, 0.476, 13.509], [7.086, 2.576, 17.263], [2.711, 7.744, 14.677], [6.899, 6.064, 14.693], [3.299, 7.64, 16.347], [4.289, 2.274, 13.457], [1.135, 7.148, 12.487], [9.139, 7.417, 15.121], [8.705, 4.315, 18.933], [8.889, 6.025, 20.717], [9.09, 8.102, 16.917], [9.096, 7.263, 18.66], [6.552, 7.736, 19.191], [3.751, 6.061, 20.74], [5.215, 7.428, 16.241], [1.442, 10.308, 14.745], [8.991, 9.404, 20.469], [9.5, 3.883, 16.26], [7.535, 5.93, 19.268]]}, "structure_after_r2SCAN": {"cell_angstrom": [10.5, 10.5, 30.0], "elements": "Si Si O O O O Si Si O Si Si Si O O Si O O O O O Si Si Si O Si Si O O Si Si O Si O O O O O Si Si O O O O O O O O O O O Si O Si O O O Si O O O Si O O O O O O O O Si Si O O O O O Hf Hf Hf O O O Hf O O O O O Hf O Hf O Hf O O O O Hf O O Hf O Hf Hf Hf O O Hf Hf O Hf O O O O O Hf O O O O O Hf Hf Hf O Hf O Hf O O O O O O Hf O O O O O Hf O Hf O Rb O O O Ta Ta Rb O O O Ta O O O O Rb O Rb Ta", "tags": "11101110100010000010101010011111000100001110011001001010010111100110010111211111121212222121212112221222111211222212111221212112221111222222112111111111111111111111", "positions_angstrom": [[0.213, 0.339, 11.226], [8.161, 1.032, 9.395], [1.872, 5.703, 9.752], [2.651, 1.291, 7.403], [5.194, 2.309, 15.101], [7.721, 7.933, 12.99], [4.531, 10.34, 12.213], [8.625, 1.405, 6.294], [9.073, 5.725, 13.272], [2.862, 2.906, 7.334], [1.826, 6.92, 8.686], [10.411, 3.842, 6.244], [4.274, 5.137, 10.564], [6.499, 3.457, 7.567], [7.624, 4.631, 7.611], [4.256, 3.054, 6.412], [7.015, 5.874, 6.787], [8.949, 10.359, 5.871], [5.591, 6.696, 12.086], [7.37, 8.236, 5.745], [8.195, 6.808, 14.059], [3.783, 0.12, 7.441], [2.89, 4.489, 10.083], [3.461, 9.398, 6.41], [6.577, 7.968, 11.85], [7.291, 8.768, 8.952], [8.755, 1.414, 7.937], [8.653, 3.099, 13.82], [6.258, 6.238, 16.277], [7.837, 3.916, 10.44], [0.068, 9.24, 16.895], [5.308, 5.112, 11.802], [2.096, 7.242, 5.54], [6.136, 8.044, 8.062], [7.091, 1.838, 5.808], [2.475, 2.504, 13.602], [9.135, 4.276, 7.157], [0.604, 6.722, 6.028], [6.324, 7.329, 6.598], [3.176, 3.6, 8.792], [1.421, 0.275, 10.093], [0.144, 9.694, 12.286], [7.52, 2.382, 10.015], [7.843, 4.937, 9.175], [9.776, 2.42, 5.662], [5.833, 9.386, 12.098], [1.75, 8.274, 9.588], [1.421, 3.504, 6.827], [3.222, 7.095, 7.863], [0.517, 4.154, 13.113], [3.409, 7.758, 6.385], [8.639, 8.682, 7.992], [9.362, 4.147, 12.912], [4.869, 7.239, 5.876], [3.35, 9.566, 11.397], [10.0, 7.893, 5.763], [8.78, 8.806, 6.344], [7.296, 8.007, 10.386], [7.026, 10.352, 9.199], [6.692, 4.422, 11.434], [1.404, 2.989, 12.454], [9.209, 4.024, 11.273], [0.485, 1.77, 12.003], [5.224, 0.85, 7.216], [3.758, 9.966, 8.902], [7.534, 6.382, 17.314], [2.27, 3.563, 11.229], [0.204, 5.249, 5.407], [0.657, 6.54, 7.645], [2.564, 9.651, 9.973], [5.748, 2.313, 6.695], [9.314, 0.518, 10.384], [1.292, 8.032, 19.181], [6.513, 2.81, 21.037], [8.199, 2.785, 24.725], [7.837, 9.528, 17.294], [10.371, 4.509, 20.579], [5.057, 4.586, 20.633], [5.13, 8.065, 20.546], [2.92, 9.588, 17.16], [2.461, 6.456, 17.25], [2.949, 6.29, 24.719], [10.391, 7.991, 20.6], [10.64, 2.788, 24.668], [3.949, 2.711, 20.767], [8.201, 6.284, 24.72], [2.942, 9.789, 24.723], [10.594, 8.041, 22.711], [9.345, 8.037, 24.298], [5.342, 4.938, 16.489], [6.758, 9.785, 23.198], [1.495, 1.054, 19.094], [9.346, 1.034, 24.3], [1.199, 4.461, 19.028], [7.871, 4.532, 22.908], [4.694, 4.122, 12.942], [3.85, 7.921, 18.96], [4.092, 1.036, 24.298], [5.344, 1.035, 22.713], [7.874, 1.033, 22.912], [2.553, 2.906, 19.304], [5.345, 8.034, 22.711], [4.092, 8.038, 24.295], [4.095, 4.537, 24.3], [10.461, 1.025, 20.535], [6.452, 9.84, 21.067], [3.73, 4.616, 19.096], [1.509, 6.29, 23.192], [7.684, 9.974, 19.289], [6.502, 6.241, 21.032], [6.759, 6.284, 23.197], [7.872, 8.036, 22.91], [5.344, 4.535, 22.715], [10.596, 1.036, 22.712], [1.216, 9.787, 21.033], [10.641, 6.289, 24.665], [5.432, 3.046, 16.954], [1.268, 2.789, 21.037], [3.957, 2.208, 18.003], [2.622, 8.04, 22.904], [2.624, 1.039, 22.906], [3.981, 9.996, 20.371], [6.758, 2.782, 23.198], [7.799, 2.782, 19.35], [1.506, 9.79, 23.193], [6.448, 4.637, 19.158], [5.172, 1.092, 20.679], [10.636, 9.79, 24.667], [1.509, 2.788, 23.195], [2.947, 2.789, 24.724], [9.002, 1.099, 19.046], [1.204, 6.235, 21.012], [4.914, 1.407, 11.787], [4.097, 0.256, 13.715], [5.383, 9.785, 24.666], [9.346, 4.534, 24.295], [5.389, 2.785, 24.672], [5.391, 6.289, 24.671], [8.194, 9.785, 24.731], [2.623, 4.538, 22.908], [6.418, 1.049, 19.126], [2.543, 6.27, 19.304], [10.595, 4.534, 22.71], [2.43, 9.671, 19.098], [9.286, 2.783, 20.822], [8.151, 0.428, 13.664], [7.299, 2.802, 17.362], [2.802, 7.929, 14.825], [6.939, 6.12, 14.791], [3.412, 7.868, 16.491], [4.345, 2.278, 13.467], [1.217, 7.195, 12.657], [9.126, 7.549, 15.15], [8.923, 4.578, 19.048], [9.101, 6.29, 20.843], [9.121, 8.249, 16.969], [9.267, 7.512, 18.76], [6.749, 7.989, 19.323], [3.983, 6.349, 20.89], [5.314, 7.546, 16.339], [1.478, 10.404, 14.794], [9.221, 9.662, 20.581], [9.587, 4.116, 16.301], [7.725, 6.184, 19.408]]}, "run_times": ["melt and quench of 2 cells with the learned potential PET-MAD, 64 runs (164 atoms): 2,657 to 6,683 s each on 4 vCPUs (AMD EPYC, Intel Xeon).", "r²SCAN relaxation, 128 runs (164 atoms): 102 to 1,099 s each on 16 vCPUs (AMD EPYC, Intel Xeon).", "HSE06 single point, 4 runs (164 atoms): 450 to 1,037 s each on 16 vCPUs (AMD EPYC, Intel Xeon)."]}